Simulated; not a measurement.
{"material": "amorphous Hf₆₂Si₃₈ oxynitride with 11% N", "nominal_atomic_percent": {"Hf": 21.41, "N": 7.2, "O": 58.27, "Si": 13.12}, "how_its_cells_were_made": "The learned potential PET-MAD-S 1.6 cooled 6 melts of about 101 atoms (starting temperature 4200 to 4500 K) at 92 to 99 K/ps, with its pressure corrected to DFT's, to 45% of their starting temperature, and then to 300 K in a few ps. VASP, in r²SCAN+rVV10 without spin, then relaxed each glass's atoms and volume at 0 K. Springs kept the hot anions from pairing. So fast a quench leaves more disorder than a real glass has, and the composition may really crystallise or unmix.", "cells": 6, "density": {"method": "The volume that VASP's r²SCAN+rVV10 gave after the learned potential's quench.", "known_error": "It was 4% from the measured density (root mean square) in 45 oxide glasses and dense films.", "g_per_cm3": 6.79}, "thermal_conductivity": {"method": "Calculated by the harmonic theory of Allen and Feldman, in r²SCAN+rVV10 without spin, by our plane-wave PAW DFT code. That relaxed each cell's atoms again at its volume, to 0.003 eV/Å, and found its force constants by perturbation theory, at 500 eV and Γ. They were interpolated to 4×4×4 wavevectors, with the long-ranged forces of the Born charges. A mode's diffusivity sums its couplings to the others by the heat flux, and we gave that sum's delta function a Gaussian's standard deviation of 1.2 to 1.4 meV, which is four spacings of the lower half of the modes. The modes have Bose–Einstein statistics, and the structure is frozen at every temperature. Anharmonicity, the long free paths of sound waves, any electrons' heat and a film's interfaces are left out.", "known_error": "It usually reads low, and it failed its check on films. For about 55 bulk oxide glasses at room temperature, it gave a median 0.8 of the measured value, and 0.65 to 1.1 for eight in ten. About a quarter of those were measured as diffusivities, which we multiplied by our own heat capacities. For 19 oxide and nitride films the median was 0.8 too, but that range was 0.5 to 1.6, and it predicted the changes between one laboratory's films no better than assuming none. In–Zn and In–Ga–Zn oxides read 0.45 to 0.75, and no oxide of Hf or Zr could be checked. Other temperatures are nearly unchecked, and the cold values can be much lower still, as Si₃N₄'s was at 100 K.", "numerical_tests": "In tests on three to fourteen oxide cells each, other k-points, a higher cutoff or HSE06 moved the value at 300 K by under 2%. Twice the atoms moved Al₂O₃'s by 2%, and SiO₂'s by −1 ± 8%. VASP's force constants, with our own sum, agreed within 3% in two cells.", "at_300_k_w_per_m_k": 0.673, "its_standard_error_over_the_cells": 0.01, "by_cell_at_300_k_w_per_m_k": {"1": 0.669, "2": 0.71, "3": 0.643, "4": 0.655, "5": 0.708, "6": 0.649}, "thermal_diffusivity_at_300_k_mm2_per_s": 0.301, "by_temperature_w_per_m_k": {"100 K": 0.334, "150 K": 0.456, "200 K": 0.55, "250 K": 0.62, "300 K": 0.673, "400 K": 0.742, "500 K": 0.784, "600 K": 0.81}}, "minimum_thermal_conductivity": {"method": "Cahill and Pohl's formula, for comparison, with the speeds of sound from Voigt's averages of VASP's r²SCAN+rVV10 elastic constants. For those a learned potential proposed how the ions follow a strain.", "known_error": "For about 75 oxides and nitrides, the value at 300 K was a median 1.0 times the measured one, and 0.7 to 1.6 for eight in ten. Such cells' Young's moduli average about a fifth under the measured ones, so the speeds are probably a tenth low.", "longitudinal_and_transverse_speeds_km_per_s": [4.81, 2.64], "at_300_k_w_per_m_k": 0.92, "at_high_temperature_w_per_m_k": 1.0}, "thermodynamics": {"method": "Our harmonic sums over the same r²SCAN+rVV10 modes of our DFT code, at constant volume.", "known_error": "They weren't checked against measurements. They leave out anharmonicity, expansion, the glass transition and the configurational entropy.", "heat_capacity_j_per_g_k": {"100 K": 0.132, "150 K": 0.199, "200 K": 0.253, "250 K": 0.296, "300 K": 0.33, "400 K": 0.377, "500 K": 0.406, "600 K": 0.424}, "vibrational_entropy_at_300_k_j_per_k_and_mole_of_atoms": 17.8, "zero_point_energy_mev_per_atom": 81.9}, "vibrations": {"method": "Our sums over the same harmonic r²SCAN+rVV10 modes and Allen–Feldman diffusivities of our DFT code, with the cells pooled. A participation ratio is 1 where all atoms share a mode's energy equally.", "known_error": "They weren't checked against measurements. In four cells of various glasses, VASP's wavenumbers agreed within about 5 cm⁻¹ (root mean square). So small a cell describes the lowest band poorly, and overstates a localised mode's participation ratio.", "columns": ["per cent of the modes", "their mean diffusivity in mm²/s", "per cent of the conductivity at 300 K", "their mean participation ratio at Γ", "per cent of the infrared intensity at Γ, by the Born charges of every cell"], "by_wavenumber_per_cm": {"0 to 100": [8.7, 0.536, 22.2, 0.2, 0.6], "100 to 200": [16.4, 0.336, 25.5, 0.28, 3.3], "200 to 300": [13.3, 0.249, 14.2, 0.35, 8.5], "300 to 400": [12.3, 0.262, 12.4, 0.34, 13.4], "400 to 500": [12.5, 0.258, 10.8, 0.33, 15.0], "500 to 600": [10.5, 0.244, 7.2, 0.29, 12.4], "600 to 700": [6.6, 0.251, 3.8, 0.21, 7.4], "700 to 800": [5.0, 0.173, 1.6, 0.16, 8.3], "800 to 900": [4.8, 0.156, 1.0, 0.12, 9.3], "900 to 1000": [5.2, 0.123, 0.7, 0.11, 8.9], "1000 to 1100": [3.5, 0.158, 0.4, 0.08, 9.6], "1100 to 1200": [1.1, 0.211, 0.1, 0.05, 3.1], "1200 to 1300": [0.1, 0.009, 0.0, 0.02, 0.2]}}, "dielectric_response": {"method": "Perturbation theory in r²SCAN+rVV10 by our DFT code, on a shifted 2×2×2 mesh, with the ions' part from the harmonic modes at Γ. One soft mode can dominate that part in a cell, so these are medians over every cell.", "known_error": "These weren't themselves checked against measurements. In 356 oxide cells both constants were a median 2% above those of a method in VASP, whose static constant erred by about 25% against measured oxides. That one was 1.6 to 1.8 times too high for five of nine films with much La or Zr, and only 0.4 to 0.6 of the four highest measured constants, those of Nb₂O₅, SrTa₂O₆, LaLuO₃ and a bismuth borate.", "electronic_dielectric_constant": 3.74, "static_dielectric_constant": 13.2, "mean_born_charges_e": {"Hf": 4.73, "N": -2.58, "O": -2.2, "Si": 3.48}}, "run_times": ["r²SCAN+rVV10 relaxation, perturbation theory with a field and Allen–Feldman sums in our DFT code, 6 runs (96 to 104 atoms): 583 to 956 s each on 16 vCPUs (AMD EPYC)."]}